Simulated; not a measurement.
{"formula": "Cu2ZnGeS4", "space_group": "I-4", "property": "an insulator's quasiparticle gap, as photoemission measures it", "method": {"name": "G₀W₀, starting from the crystal as relaxed in r²SCAN", "program": "dft", "settings": {"start": "r²SCAN"}, "as_run": ["G₀W₀ from r²SCAN, by the DFT code, on the structure that r²SCAN relaxed in the DFT code, with the screening's full dependence on frequency and without spin–orbit coupling or phonons."], "by_quantity": ["band gap, least direct gap: G₀W₀ from r²SCAN"], "in_general": "One step of many-body perturbation theory corrects a starting functional's band edges for screened exchange and correlation. Excitons, phonons and spin–orbit coupling, which usually lower absorption edges, are left out. Started from r²SCAN it averaged 0.1 eV above 24 simple solids' measured gaps, and started from HSE06 0.3, scattering by 0.2. Those tests extrapolated the basis, where this calculation takes the DFT code's correction for it, and their errors needn't hold where compact d or f levels form a band edge. The DFT code calculates the quasiparticle levels. Our own scripts extrapolate them in k-points, apply the DFT code's correction for the incomplete basis, interpolate the corrections onto the crystal's denser bands, and for heavy atoms may estimate spin–orbit coupling from its effect in r²SCAN."}, "notes": ["G₀W₀ from r²SCAN, by the DFT code, on the structure that r²SCAN relaxed in the DFT code, with the screening's full dependence on frequency and without spin–orbit coupling or phonons."], "caution": "Some of these results are doubtful; see the notes after them.", "structure": {"cell": {"a": 5.308, "c": 10.526}, "sites": [["Cu", "2a", 0, 0, 0], ["Cu", "2c", 0, 0.5, 0.25], ["Zn", "2b", 0, 0, 0.5], ["Ge", "2d", 0, 0.5, 0.75], ["S", "8g", 0.2423, 0.2501, 0.8729]], "relaxed_in": "r²SCAN", "starting_structure": "a calculated one from the Materials Cloud three-dimensional crystals database, as copied in the data set Massive Atomic Diversity"}, "values": {"band_gap_by_G₀W₀_from_r²SCAN_in_eV": 1.86, "least_direct_gap_by_G₀W₀_from_r²SCAN_in_eV": 1.86, "excess_of_the_least_direct_gap_over_the_band_gap_by_G₀W₀_from_r²SCAN_in_eV": 0}, "notes_on_the_results": {"notes": ["Band gap by G₀W₀: 1.86 eV, direct, at Γ.", "In r²SCAN, G₀W₀'s two edge states lie 1.02 eV apart. With bare exact exchange in place of r²SCAN's exchange and correlation they would lie 9.9 eV apart, so screening takes back 8.1 eV. The quasiparticles' weights Z are 0.71 at the top and 0.77 at the bottom.", "Convergence: 75 k-points, with the screening and the empty bands cut off at 100 eV, give an unconverged 1.48 eV between the final edge states. Extrapolating the mesh, from 32 and 75 points, changes that by +0.03 eV. The DFT code's own correction for the incomplete basis, taken from two further runs on that finer mesh, one without it and one with it and with the program's own choice of bands and screening cutoff, changes those states' separation by +0.34 eV. The numerical error is about ±0.25 eV, mostly from the basis. That error's share from the basis isn't measured for this crystal, but is taken as 40% of the correction, and at least 0.25 eV.", "The compact d levels of Cu and Zn converge very slowly with the basis in GW, so where they form a band edge, the gap rests on the DFT code's correction for that basis, and may be off by a few tenths of an eV. But its accuracy isn't established for Zn, where the error may be larger. Spin–orbit coupling changes r²SCAN's gap by under 0.02 eV."], "on_the_method": {"caveats": ["The compact d levels of Cu and Zn converge very slowly with the basis in GW, so where they form a band edge, the gap rests on the DFT code's correction for that basis, and may be off by a few tenths of an eV. But its accuracy isn't established for Zn, where the error may be larger.", "The numerical error is about ±0.25 eV, mostly from the basis. That error's share from the basis isn't measured for this crystal, but is taken as 40% of the correction, and at least 0.25 eV."], "uncertainty_of_the_calculation": {"band gap": "0.25 eV"}}}, "run_times": {"this_calculation": ["G₀W₀@r²SCAN quasiparticle energies with their ground state (8 atoms, 32 k-points, 381 bands, 100 eV screening cutoff): 27 s on 4 vCPUs (AMD EPYC).", "G₀W₀@r²SCAN quasiparticle energies with their ground state (8 atoms, 75 k-points, 381 bands, 100 eV screening cutoff): 22 s on 16 vCPUs (AMD EPYC).", "G₀W₀@r²SCAN quasiparticle energies without the basis correction, with their ground state (8 atoms, 75 k-points, 381 bands, 100 eV screening cutoff): 51 s on 4 vCPUs (AMD EPYC).", "G₀W₀@r²SCAN quasiparticle energies with the basis correction, with their ground state (8 atoms, 75 k-points, 245 bands, 100 eV screening cutoff): 49 s on 4 vCPUs (AMD EPYC).", "r²SCAN single point with band energies (8 atoms, 75 k-points, bands at 17 k-points): 11 s on 4 vCPUs (AMD EPYC).", "r²SCAN+SOC single point with band energies (8 atoms, 75 k-points, with a search for the band edges over many further k-points): 15 s on 16 vCPUs (AMD EPYC).", "Together these used 19 vCPU-minutes."]}}